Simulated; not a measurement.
{"formula": "Ti3W(PO4)6", "space_group": "R3", "property": "elastic stiffness", "method": {"name": "r²SCAN, from the stresses under strains of about 1% with the atoms relaxed, at 0 K", "program": "dft", "known_error": "In our tests of r²SCAN on semiconductors and insulators without moments, the bulk modulus was typically 6% from the measured one (167 crystals), and the shear modulus 4%, mostly too high (57)."}, "notes": ["The constants are the independent ones, in Voigt's notation, with x along a and y in the plane of a and b.", "The first three moduli are a polycrystal's, as Hill's means of Reuss's and Voigt's bounds, and they give the sound speeds and the Debye temperature. The hydrostatic bulk modulus is a single crystal's, in the limit of zero pressure. The minimum conductivity is Cahill's estimate of what vibrations alone would carry in the same solid fully disordered, at high temperature, and isn't the crystal's.", "An elastically stable crystal can still have unstable vibrations.", "The values leave out spin–orbit coupling.", "The remaining notes are on the crystal's structure and ground state.", "The gap in r²SCAN is typically 20 to 30% too narrow, by our tests."], "values": {"bulk_modulus_GPa": 63.3, "shear_modulus_GPa": 43.4, "young_modulus_GPa": 106, "poisson_ratio": 0.22, "elastically_stable": true, "elastic_constants_GPa": {"C11": 145, "C12": 19.6, "C13": 47.8, "C33": 69.4, "C44": 50.1, "C14": -9.4, "C15": -2.0}, "density_g_per_cm3": 3.25, "hydrostatic_bulk_modulus_GPa": 61.1, "bulk_modulus_bounds_GPa": [61.1, 65.5], "shear_modulus_bounds_GPa": [38.0, 48.8], "universal_anisotropy_index": 1.5, "bulk_over_shear_modulus": 1.46, "young_moduli_along_x_y_z_GPa": [109, 109, 41.6], "linear_compressibilities_along_x_y_z_per_TPa": [3.16, 3.16, 10.1], "longitudinal_sound_speed_km_per_s": 6.11, "transverse_sound_speed_km_per_s": 3.66, "mean_sound_speed_km_per_s": 4.05, "debye_temperature_K": 506, "minimum_lattice_thermal_conductivity_W_per_m_K": 1.3}, "structure": {"cell": {"a": 8.517, "c": 21.923}, "sites": [["Ti", "3a", 0, 0, 0], ["Ti", "3a", 0, 0, 0.2187], ["Ti", "3a", 0, 0, 0.5019], ["W", "3a", 0, 0, 0.7184], ["P", "9b", 0.0005, 0.7229, 0.1106], ["P", "9b", 0.0009, 0.2849, 0.6078], ["O", "9b", 0.0159, 0.8235, 0.0522], ["O", "9b", 0.0147, 0.8263, 0.7671], ["O", "9b", 0.0477, 0.2029, 0.5546], ["O", "9b", 0.0569, 0.2095, 0.267], ["O", "9b", 0.1528, 0.4776, 0.6178], ["O", "9b", 0.1607, 0.478, 0.3336], ["O", "9b", 0.1711, 0.7119, 0.1207], ["O", "9b", 0.1809, 0.7215, 0.8319]], "relaxed_in": "r²SCAN", "starting_structure": "a calculated one from the Materials Project"}, "ground_state": {"method": "r²SCAN", "program": "dft", "energy_above_hull_meV_per_atom": 2, "magnetic_order": "none"}, "run_times": {"this_property": ["r²SCAN relaxation in a fixed cell for the elastic constants, 5 runs (34 atoms, 50 k-points): from 21 s (4 steps) to 1.7 min (7 steps) on 16 vCPUs (AMD EPYC), summing to 6.2 min."]}}